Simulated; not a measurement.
{"formula": "SiSe2", "space_group": "Ibam", "property": "point defect", "of": {"defect": "Se vacancy"}, "method": {"name": "HSE06 supercell at one k-point, with the atoms relaxed from where r²SCAN+rVV10 left them after a search in PBEsol, and corrected for its size, with r²SCAN+rVV10's changes of energy in a larger supercell of 96 atoms", "program": "VASP 6.6.1, with our DFT code for the band gap and the permittivities, and pydefect 0.10.1 for the correction", "known_error": "Seven anion vacancies' levels were 0.5 eV from measured ones on average; those tests had no larger supercell and no relaxation in the hybrid."}, "notes": ["Charges from +2 to −2 were calculated, in a supercell of 48 atoms whose images lie 11.7 Å apart. There, at one mean-value k-point, away from Γ, VASP relaxed 13 defect structures with PBEsol, and then, with r²SCAN+rVV10, the best at each charge that the defect held. A relaxation stops, often at its first step in the second functional, once it is predicted to gain under 4 meV more in the first or 8 meV in the second, and that gain is counted. One that runs out of steps may have up to 50 meV left. The size correction (after Kumagai and Oba) uses a static permittivity of 4.3 to 9.2 by axis.", "The remaining notes are on the crystal's structure and ground state.", "A real form can lie above another if it is made at high pressure or temperature. DFT can also misrank two forms, as r²SCAN puts rutile above anatase, and hcp Co above bcc.", "The gap in r²SCAN+rVV10 is typically 20 to 30% too narrow, by our tests."], "caution": "Some of these results are doubtful; see the notes after them.", "values": {"host_band_gap_eV": 2.7, "stable_charges": [0], "transition_levels": []}, "structure": {"cell": {"a": 5.999, "b": 9.57, "c": 5.849}, "sites": [["Si", "4a", 0, 0, 0.25], ["Se", "8j", 0.2146, 0.1244, 0]], "relaxed_in": "r²SCAN+rVV10", "starting_structure": "a measured one from the Crystallography Open Database"}, "ground_state": {"method": "r²SCAN+rVV10", "program": "our DFT code", "energy_above_hull_meV_per_atom": 15, "magnetic_order": "none"}, "notes_on_the_results": {"notes": ["VASP then relaxed the perfect cell and four of the defect's structures in HSE06, on the same lattice but without dispersion forces. The perfect cell's atoms moved by up to 0.02 Å, which gained 0.06 eV, and the defect's structures were given the same moves beforehand. The valence-band top is the perfect cell's highest level, moved by r²SCAN's step from its k-point to the true top. The gap of 2.70 eV is HSE06's by our DFT code on r²SCAN's structure, plus the 0.08 eV by which relaxing widened it at the cell's k-point.", "With r²SCAN+rVV10, VASP also relaxed the states that are stable or nearly so in a larger supercell, of 96 atoms whose images lie 15.1 Å apart, and corrected them likewise. That changed their energies by −0.19 eV at 0 and −0.10 eV at −1. HSE06 wasn't run in that cell, and its energies at those charges are given the same changes.", "The defect is neutral at every Fermi level, with no level found in the gap. No positive state was found to be stable in the gap (though the crossing (+2/0) lies only 0.35 eV inside the valence band). No negative state was found to be stable in the gap (though the crossing (0/−1) lies only 0.10 eV inside the conduction band).", "Counting from the valence-band top, the study from r²SCAN+rVV10's energies, in HSE06's gap of 2.62 eV on r²SCAN's structure, has no level in the gap.", "At a charge of 0, its 2 nearest Si (at first 2.27 Å away) move by under 0.05 Å on average.", "At a charge of −2 it can rearrange, but the best such structure that was found misses being stable by 0.68 eV where it comes nearest: its 2 nearest Si (at first 2.27 Å away) move about 0.45 Å inwards.", "The defect's own relaxation in HSE06 gained 0.17 eV at +2, 0.00 eV at 0, 0.01 eV at −1 and 0.01 eV at −2.", "HSE06 often makes so wide a gap too narrow, by a few tenths of an eV or, in the widest, by over 2 eV, so levels may lie further from one edge or both than is given, and one just inside the true gap may be missed.", "The remaining notes are on the crystal's structure and ground state.", "The crystal lies 15 meV per atom above another structure of this formula, one built by analogy with a form of SiS₂, in space group P2_1/c, whose strongest bonds, judged by their lengths, form layers."]}, "run_times": {"this_property": ["Our DFT code, r²SCAN single point, 2 runs (6 atoms): 4 s (72 k-points) and 8 s (245 k-points) on 4 vCPUs (Intel Xeon 6975P-C).", "Our DFT code, r²SCAN single point with band energies, 3 runs (6 atoms): from 4 s (5×5×5 k-mesh, bands at 4 k-points) to 15 s (72 k-points, bands at 78 k-points) on 4 vCPUs, summing to 25 s.", "Our DFT code, HSE06 single point with band energies (6 atoms, 4×4×4 k-mesh, bands at 2 k-points): 30 s on 16 vCPUs (Intel Xeon).", "Our DFT code, r²SCAN DFPT Γ-point phonons, permittivity and Born charges with their ground state (6 atoms, 5×5×5 k-mesh, further k-points of its own for the field's response): 60 s on 4 vCPUs (Intel Xeon Platinum 8488C).", "pydefect, finite-size charge corrections, 17 runs: 1 to 3 s each on 4 vCPUs, summing to 39 s.", "Its runs, timed or not, include those on the perfect crystal, and the semilocal search for the defect's structures."]}}